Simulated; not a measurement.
{"formula": "MgMn3Te4", "space_group": "P-4m2", "property": "electronic permittivity and Born charges", "method": {"name": "HSE06 perturbation theory, with the ions held, on the structure from r²SCAN+rVV10, in its magnetic order and averaged over that order's domains", "program": "dft", "known_error": "In our tests of HSE06 on 15 magnetic insulators, beside four in which it gave no value or didn't finish, the electronic permittivity was typically 6% from the measured one, and no crystal's mean error was much over 10%, except in two compounds of Eu, whose values were 20 and 51% too high."}, "notes": ["The indices and the reflectance, at normal incidence, hold well below the gap and above the vibrations, and the polarisability is by Clausius and Mossotti's relation. A single permittivity is a mean over directions, and the single index and the reflectance follow from the mean electronic permittivity. The principal indices are listed lowest first, and the birefringence is their spread.", "Tensors have x along a and y in the plane of a and b, and a Born tensor is that of the atom at its site's listed position, with a row for each direction of the field. An element's sites are numbered in the structure's order.", "The structure's stability wasn't tested in HSE06.", "The values leave out spin–orbit coupling.", "The remaining notes are on the crystal's structure and ground state.", "Without a U, the gap in r²SCAN+rVV10 of a compound with moments on an open d shell can be several times too narrow.", "With spin–orbit coupling a gap in r²SCAN+rVV10 is usually too narrow, so it needn't be nearer the real one than the gap without.", "r²SCAN+rVV10 can choose the wrong magnetic order, or give one to a crystal that really has none."], "caution": "Some of these results are doubtful; see the notes after them.", "values": {"electronic_permittivity": 5.78, "refractive_index": 2.4, "principal_refractive_indices": [2.393, 2.41, 2.41], "birefringence": 0.016, "reflectance_below_the_gap": 0.17, "electronic_polarisability_Å3_per_formula_unit": 37.0, "electronic_permittivity_tensor": [[5.81, 0, 0], [0, 5.81, 0], [0, 0, 5.73]], "born_charges_e": [{"site": "Mg", "mean": 1.99, "tensor": [[1.85, 0, 0], [0, 1.85, 0], [0, 0, 2.28]]}, {"site": "Mn1", "mean": 1.81, "tensor": [[1.86, 0, 0], [0, 1.86, 0], [0, 0, 1.72]]}, {"site": "Mn2", "mean": 1.81, "tensor": [[1.87, 0, 0], [0, 1.86, 0], [0, 0, 1.71]]}, {"site": "Te1", "mean": -1.9, "tensor": [[-2.01, 0, 0], [0, -1.71, 0], [0, 0, -1.97]]}, {"site": "Te2", "mean": -1.82, "tensor": [[-1.86, 0, 0], [0, -1.86, 0], [0, 0, -1.73]]}]}, "structure": {"cell": {"a": 4.462, "c": 12.656}, "sites": [["Mg", "1a", 0, 0, 0], ["Mn", "1d", 0, 0, 0.5], ["Mn", "2f", 0.5, 0.5, 0.2537], ["Te", "2g", 0, 0.5, 0.1307], ["Te", "2g", 0, 0.5, 0.6231]], "relaxed_in": "r²SCAN+rVV10", "starting_structure": "a calculated one from the Alexandria database"}, "ground_state": {"method": "r²SCAN+rVV10", "program": "dft", "energy_above_hull_meV_per_atom": 25, "magnetic_order": "antiferromagnetic"}, "notes_on_the_results": {"notes": ["Those differ slightly, which adds to the error of any difference between the runs, and can by itself fail a check.", "The field's first k-mesh was too coarse, so HSE06's response is from a finer one."]}, "run_times": {"this_property": ["HSE06 single point (16 atoms, 8 k-points, spin-polarised): 25 s on 16 vCPUs (AMD EPYC).", "HSE06 DFPT permittivity and Born charges with their ground state (16 atoms, 8 k-points, spin-polarised): 19 min on 32 vCPUs (AMD EPYC).", "PBEsol+U single point, 2 runs (16 atoms, spin-polarised): 17 s (18 k-points) and 33 s (72 k-points) on 4 vCPUs.", "PBEsol+U single point with band energies (16 atoms, 72 k-points, bands at 34 k-points, spin-polarised): 37 s on 16 vCPUs (Intel Xeon).", "PBEsol+U single point with band energies (16 atoms, 72 k-points, bands at 3 k-points, spin-polarised): 55 s on 4 vCPUs (Intel Xeon).", "PBEsol+U DFPT permittivity and Born charges with their ground state (16 atoms, 8 k-points, spin-polarised): 62 s on 16 vCPUs (AMD EPYC).", "PBEsol+U DFPT permittivity and Born charges with their ground state (16 atoms, 36 k-points, further k-points of its own for the field's response, spin-polarised): 45 s on 16 vCPUs (AMD EPYC).", "HSE06 DFPT permittivity and Born charges with their ground state (16 atoms, 75 k-points, further k-points of its own for the field's response, spin-polarised): 22 min on 32 vCPUs (AMD EPYC).", "Together these used 23 vCPU-hours."]}}